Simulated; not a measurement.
{"formula": "LaPd4Au2", "space_group": "I4/mmm", "property": "Bader charges", "method": {"name": "r²SCAN, with Bader's analysis of the density", "program": "our DFT code", "known_error": "In our tests on over 100 crystals, our DFT code's and VASP's mean charges of an element differed by 0.01 e in the median, and by about 0.3 e at most, in perchlorates, where our DFT code's match a calculation with all the electrons."}, "notes": ["A Bader charge is not an oxidation state: in a salt it's usually smaller, and in an alloy it also counts how the atoms share the space.", "Our own script averages the atoms' charges, and gives any maximum of the density on a bond between two like atoms of a non-metal or metalloid to those atoms.", "Electrons between the atoms, as in an electride, count as an atom's unless the density has a maximum there.", "The values leave out spin–orbit coupling."], "structure": {"cell": {"a": 6.823, "c": 5.493}, "sites": [["La", "2a", 0, 0, 0], ["Pd", "8h", 0.2994, 0.2994, 0], ["Au", "4d", 0, 0.5, 0.25]], "relaxed_in": "r²SCAN", "starting_structure": "a calculated one from the Alexandria database"}, "values": {"mean_charges_e": {"La": 1.67, "Pd": -0.27, "Au": -0.29}, "mean_basin_volumes_Å3": {"La": 19.9, "Pd": 17.6, "Au": 18.7}}, "ground_state": {"method": "r²SCAN", "program": "our DFT code", "energy_above_hull_meV_per_atom": 20, "magnetic_order": "none"}, "run_times": {"this_property": ["Our DFT code, r²SCAN single point with Bader charges (7 atoms, 9×9×9 k-mesh): 16 s on 4 vCPUs (AMD EPYC)."]}}